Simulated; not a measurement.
{"formula": "Ti6ZnBi", "space_group": "Pm-3", "property": "relaxed structure and formation energy", "method": {"name": "r²SCAN", "program": "our DFT code", "known_error": "On alloys and other crystals with few anions or none in our tests, it missed measured formation enthalpies by 0.05 eV per atom and volumes by 1.5% on average. Its competing phases and elements may have used any of our builds. Put on one zero, their energies agreed within 0.13 meV per atom in nine of ten, but about one magnetic run in fifty ended in another state."}, "notes": ["A learned potential took the relaxation's first steps, and DFT finished it. No distortion of lower symmetry was looked for, except any that an order of spins or orbitals brings, so the crystal may be unstable against one.", "The values with spin–orbit coupling rest on a further run, with no atom moved and the spins started along c. All the others leave it out. In our tests on six compounds, our DFT code and VASP differed by 0.01 eV per atom on average in the coupling's effect on the formation energy.", "The hull is built from a list of measured and predicted phases of these elements, in the same method. Most of those were relaxed by a learned potential and then loosely by DFT, which in a few left the potential's cell as it was.", "In our tests the cohesive energies of 22 transition metals missed by 0.4 eV per atom on average, and a compound carries its elements' errors in proportion.", "Without spin–orbit coupling, which lowers free atoms of Tl, Pb, Bi and Po, the cohesive energy is too high.", "The states at the Fermi level are averaged over about 0.1 eV.", "The formation energy is relative to ω-Ti (lower in r²SCAN than its usual form), hcp Zn and rhombohedral Bi.", "Our list of phases has no other structure of this formula, so none was compared.", "r²SCAN can give a metal moments that are too large, or that the real one lacks, and can choose the wrong order."], "caution": "Some of these results are doubtful; see the notes after them.", "structure": {"cell": {"a": 5.194}, "sites": [["Ti", "6f", 0.2401, 0, 0.5], ["Zn", "1a", 0, 0, 0], ["Bi", "1b", 0.5, 0.5, 0.5]], "relaxed_in": "r²SCAN", "before_relaxation": {"source": "a calculated one from the Open Quantum Materials Database", "space_group": "Pm-3", "cell": {"a": 5.174}, "sites": [["Ti", "6f", 0.2403, 0, 0.5], ["Zn", "1a", 0, 0, 0], ["Bi", "1b", 0.5, 0.5, 0.5]]}}, "values": {"formation_energy_eV_per_atom": -0.122, "energy_above_hull_meV_per_atom": 41, "cohesive_energy_eV_per_atom": 4.1, "band_gap_eV": 0.0, "states_at_fermi_level_per_eV_per_atom": 1.31, "unenhanced_sommerfeld_coefficient_mJ_per_K2_per_mol_of_atoms": 3.09, "density_g_per_cm3": 6.66, "volume_Å3_per_atom": 17.51, "magnetic_order": "antiferromagnetic", "kind_of_order_is_decided_in_this_method": false, "net_moment_μB_per_formula_unit": 0.0, "formation_energy_with_spin_orbit_eV_per_atom": -0.107, "band_gap_with_spin_orbit_eV": 0.0, "states_at_fermi_level_with_spin_orbit_per_eV_per_atom": 1.31, "dimensions_of_bonding": 3, "is_polar": false, "nearest_neighbours_Å": {"Ti–Ti": 2.49, "Ti–Zn": 2.88, "Ti–Bi": 2.93}, "neighbours": {"Ti": "10 Ti (1 at 2.49, 1 at 2.70 and 8 at 3.18 Å), 2 Zn at 2.88 Å and 2 Bi at 2.93 Å", "Zn": "12 Ti at 2.88 Å [distorted icosahedron]", "Bi": "12 Ti at 2.93 Å [icosahedron]"}, "lowest_mixture_of_other_formulas": [{"formula": "Ti3Bi", "space_group": "C2/m", "share_of_atoms": 0.5, "formation_energy_eV_per_atom": -0.189, "structure_is_from": "our own calculations"}, {"formula": "Ti2Zn", "space_group": "I4/mmm", "share_of_atoms": 0.375, "formation_energy_eV_per_atom": -0.18, "structure_is_from": "the Materials Project"}, {"formula": "Ti", "share_of_atoms": 0.125}], "energy_above_that_mixture_meV_per_atom": 41}, "notes_on_the_results": {"notes": ["The magnetic order is undecided, since the lowest states are too close to rank with confidence.", "In its magnetic order, a distortion strains the crystal by up to 0.2% and shifts atoms by up to 0.03 Å, which is averaged out in the structure that is given."]}, "run_times": {"relaxation_and_ground_state": ["The learned potential PET-MAD, first guess at the structure, which DFT may not use (8 atoms): 16 s on 4 vCPUs (AMD EPYC).", "Our DFT code, r²SCAN single point, 7 runs (8 atoms): from 6 s (432 k-points, light settings) to 48 s (432 k-points, spin-polarised, light settings) on 4 vCPUs (AMD EPYC), summing to 3.0 min.", "Our DFT code, r²SCAN single point, 7 runs (spin-polarised): from 9 s to 28 s (both of those: 8 atoms, 432 k-points, light settings) on 16 vCPUs (AMD EPYC), summing to 2.0 min.", "Our DFT code, r²SCAN relaxation, 3 runs (spin-polarised): from 9 s (8 atoms, 250 k-points, 4 steps) to 17 s (16 atoms, 5×5×5 k-mesh, 6 steps) on 16 vCPUs (AMD EPYC), summing to 35 s.", "Our DFT code, r²SCAN single point with band energies (16 atoms, 7×7×7 k-mesh, bands at 145 k-points, spin-polarised): 44 s on 16 vCPUs (AMD EPYC).", "Our DFT code, r²SCAN single point with density of states (16 atoms, 4×4×4 k-mesh, 8×8×8 k-mesh for the density of states, spin-polarised): 23 s on 16 vCPUs (AMD EPYC).", "Our DFT code, r²SCAN+SOC single point with density of states (16 atoms, 4×4×4 k-mesh, 8×8×8 k-mesh for the density of states): 3.1 min on 16 vCPUs (Intel Xeon).", "Together these used 2.0 vCPU-hours."]}}